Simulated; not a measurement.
{"formula": "Cs2BaP4O12", "space_group": "I-4", "property": "spin–orbit splittings at the band edges", "method": {"name": "r²SCAN with spin–orbit coupling", "program": "dft", "known_error": "In our tests on 11 semiconductors with no atom heavier than tellurium, r²SCAN's split-off energies were typically 5% under the measured ones (in Carrier and Wei, arXiv:cond-mat/0403409), while its gaps are usually too narrow, and its spin splittings have had only one test against measurement (Sakano et al., arXiv:1205.3005)."}, "notes": ["The bands, and so the gap, were made self-consistent with spin–orbit coupling, with no atom moved.", "Coordinates of k are in the reciprocal axes of the conventional cell.", "The remaining notes are on the crystal's structure and ground state.", "The gap in r²SCAN is typically 20 to 30% too narrow, by our tests."], "values": {"r²SCAN_gap_without_the_coupling_eV": 6.39, "r²SCAN_gap_with_the_coupling_eV": 6.38, "valence_top_at": "near k = (0.29, 0.29, 0.33)", "conduction_bottom_at": "Γ", "valence_spin_splitting_meV": 12, "conduction_spin_splitting_meV": 0, "conduction_spin_splitting_coefficient_α_eV_Å": "under 0.05"}, "structure": {"cell": {"a": 7.94, "c": 10.88}, "sites": [["Cs", "4e", 0, 0, 0.175], ["Ba", "2c", 0, 0.5, 0.25], ["P", "8g", 0.157, 0.2038, 0.5247], ["O", "8g", 0.0401, 0.8149, 0.5616], ["O", "8g", 0.1462, 0.6833, 0.0544], ["O", "8g", 0.1849, 0.7493, 0.3576]], "relaxed_in": "r²SCAN", "starting_structure": "a guess, made by putting other elements into a known structure and scaling its cell"}, "ground_state": {"method": "r²SCAN", "program": "dft", "energy_above_hull_meV_per_atom": 0, "magnetic_order": "none"}, "notes_on_the_results": {"notes": ["Without the coupling, neither edge is a threefold level that lies clear of the other bands, so no split-off energy is given.", "Spins at the valence edge: the band's two branches lie 12 meV apart. The edge is a valley away from the k-points at which time reversal makes them meet, so it has no linear coefficient. Of such points the band comes nearest to the edge at the zone-boundary point k = (0.5, 0.5, 0), 7.5 meV lower, near which its branches part by 2αk, with α of 0.10 eV Å roughly along [1 −3 0], under 0.05 roughly along [3 1 0], and next to nothing at right angles to both.", "Spins at the conduction edge: the band's two branches lie within 1 meV of each other. Near Γ they have no splitting that is linear in k, or one with a coefficient under 0.05 eV Å."]}, "run_times": {"this_property": ["r²SCAN+SOC single point with band energies (19 atoms, 3×3×3 k-mesh, with a search for the band edges over many further k-points): 62 s on 16 vCPUs (Intel Xeon)."]}}